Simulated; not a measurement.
{"material": "amorphous Mg₀.₈B₀.₂O₀.₈N₀.₂ on Ge", "family": "amorphous insulators on silicon, germanium and other cubic channels", "design": {"channel": "Ge", "host": "Mg", "guest": "B", "share": 0.2, "nitrogen": 0.2}, "what": "one periodic stack of amorphous Mg₀.₈B₀.₂O₀.₈N₀.₂ and Ge(001), with two interfaces", "formula": "Mg68B17Ge88N21O78", "method": "A stack is periodic, with two abrupt interfaces on Ge(001), and has no native oxide, interlayer, hydrogen or fixed charge. The insulator has just enough extra anions to take the electrons of the faces' cut bonds. The insulator was melted and quenched between the faces by the learned potential PET-MAD, with every mass set to 25 u, under restraints that keep the channel whole, its back bonds free of anions, the anions apart and the film unpolarised. Then r²SCAN relaxed it for up to about eight steps at one k-point, with the channel's inner planes held, and lined up the two sides by the potentials at their atoms. The insulator's edges are medians over 6 cells of the glass alone, which PET-MAD quenched and r²SCAN relaxed. They are from PBE0 with 1/ε∞ of exact exchange, in one snapshot of PET-MAD's zero-point and 300 K vibrations. The channel's edges are HSE06's at r²SCAN's lattice, with the valence edge raised as spin–orbit coupling raises r²SCAN's. The code is our DFT code, but for the channel's lattice and spin–orbit shift and the glass's ε∞, which are VASP's.", "check_against_measurements": {"summary": "This method failed its check, against internal photoemission from one group on 12 channels and photoemission from seven groups on silicon. Between channels, a change in the insulator's conduction edge over the channel's valence edge was 0.68 eV off (root mean square), where 0.5 was allowed and predicting no change gives 0.70. A change of insulator was 0.69 eV off for electrons, against 0.64, and 0.87 for holes, against 0.92. Without silica, both were about twice as far off as predicting no change. Against internal photoemission, the conduction edges of insulators other than silica lay 0.5 eV too low on silicon, on average, and 0.5 eV too high on germanium. Barriers for holes were 0.7 eV too high on average, and Al₂O₃'s and HfO₂'s on silicon 0.9 to 2.3 eV too high. Nine of the alloy channels weren't compared, SiGe among them. The channel's gap, which the barrier for electrons subtracts, is unchecked, as are the density, the permittivity and the bonds.", "properties": {}}, "caveats": ["The potential feels no long-range field, and it sets where the ions near the interface end up, and so the interface's dipole. Melting eight pairs again in r²SCAN moved their mean barriers by up to 0.7 eV, and the standard errors leave that out.", "A stack has a gap if r²SCAN gives it over 0.3 eV at its one k-point. The others are averaged in, and the mean is unsound if they are the majority.", "By our own rule, a cell is partly crystallised if its cations' strongest Bragg peak is over half a perfect crystal's. Glassy ones have 0.15 to 0.4 of it, and some lie between.", "The hybrid's gaps of these glasses can miss those of real films by about 2 eV either way. Silica's is 9.9 eV against a measured 8.9 (Afanas'ev and Stesmans, 2000)."], "this_stack": {"electron_barrier_ev": 2.729, "hole_barrier_ev": 1.7, "r2scan_gap_at_one_k_point_ev": 0.695}, "mean_of_all_stacks": {"electron_barrier_ev": null, "hole_barrier_ev": null, "percent_with_a_gap": 40.0}, "partly_crystallised": false, "strongest_bragg_peak_of_the_cations": 0.153, "mean_atom_of_the_channel_faces": {"bonds_to_insulator_anions": 1.938, "bonds_to_insulator_cations": 0.188, "bonds_along_the_face": 0.0, "share_with_under_four_bonds": 0.062}, "largest_force_left_ev_angstrom": 0.242, "quench_ps": 14.4, "structure_from_learned_potential": {"lattice_angstrom": [[11.361, 0.0, 0.0], [0.0, 11.361, 0.0], [0.0, 0.0, 33.292]], "sites_fractional": [["Ge", 0.9905, 0.9793, 0.429], ["Ge", 0.2964, 0.2781, 0.4389], ["Ge", 0.0405, 0.5299, 0.4336], ["Ge", 0.2298, 0.7491, 0.4331], ["Ge", 0.5347, 0.0217, 0.4203], ["Ge", 0.7613, 0.2445, 0.4156], ["Ge", 0.502, 0.5076, 0.4174], ["Ge", 0.7788, 0.7721, 0.4209], ["Ge", 0.1403, 0.3755, 0.3922], ["Ge", 0.3776, 0.1342, 0.3877], ["Ge", 0.126, 0.8734, 0.3849], ["Ge", 0.3753, 0.6536, 0.3855], ["Ge", 0.6347, 0.3828, 0.3784], ["Ge", 0.8978, 0.1205, 0.3811], ["Ge", 0.6404, 0.8797, 0.3788], ["Ge", 0.895, 0.6241, 0.3857], ["Ge", 0.0156, 0.2587, 0.3431], ["Ge", 0.2526, 0.0044, 0.3443], ["Ge", 0.0041, 0.7529, 0.3407], ["Ge", 0.2555, 0.5056, 0.3448], ["Ge", 0.501, 0.2518, 0.341], ["Ge", 0.7606, 0.0087, 0.3389], ["Ge", 0.5065, 0.7572, 0.3404], ["Ge", 0.7618, 0.5103, 0.3408], ["Ge", 0.125, 0.125, 0.2986], ["Ge", 0.375, 0.375, 0.2986], ["Ge", 0.125, 0.625, 0.2986], ["Ge", 0.375, 0.875, 0.2986], ["Ge", 0.625, 0.125, 0.2986], ["Ge", 0.875, 0.375, 0.2986], ["Ge", 0.625, 0.625, 0.2986], ["Ge", 0.875, 0.875, 0.2986], ["Ge", 0.0, 0.0, 0.2559], ["Ge", 0.25, 0.25, 0.2559], ["Ge", 0.0, 0.5, 0.2559], ["Ge", 0.25, 0.75, 0.2559], ["Ge", 0.5, 0.0, 0.2559], ["Ge", 0.75, 0.25, 0.2559], ["Ge", 0.5, 0.5, 0.2559], ["Ge", 0.75, 0.75, 0.2559], ["Ge", 0.125, 0.375, 0.2133], ["Ge", 0.375, 0.125, 0.2133], ["Ge", 0.125, 0.875, 0.2133], ["Ge", 0.375, 0.625, 0.2133], ["Ge", 0.625, 0.375, 0.2133], ["Ge", 0.875, 0.125, 0.2133], ["Ge", 0.625, 0.875, 0.2133], ["Ge", 0.875, 0.625, 0.2133], ["Ge", 0.0, 0.25, 0.1706], ["Ge", 0.25, 0.0, 0.1706], ["Ge", 0.0, 0.75, 0.1706], ["Ge", 0.25, 0.5, 0.1706], ["Ge", 0.5, 0.25, 0.1706], ["Ge", 0.75, 0.0, 0.1706], ["Ge", 0.5, 0.75, 0.1706], ["Ge", 0.75, 0.5, 0.1706], ["Ge", 0.125, 0.125, 0.128], ["Ge", 0.375, 0.375, 0.128], ["Ge", 0.125, 0.625, 0.128], ["Ge", 0.375, 0.875, 0.128], ["Ge", 0.625, 0.125, 0.128], ["Ge", 0.875, 0.375, 0.128], ["Ge", 0.625, 0.625, 0.128], ["Ge", 0.875, 0.875, 0.128], ["Ge", 0.0003, 0.0052, 0.0841], ["Ge", 0.2456, 0.2507, 0.0839], ["Ge", 0.995, 0.5038, 0.0856], ["Ge", 0.2456, 0.7552, 0.0842], ["Ge", 0.5023, 0.0021, 0.0869], ["Ge", 0.746, 0.2541, 0.0828], ["Ge", 0.4994, 0.5077, 0.086], ["Ge", 0.7504, 0.7481, 0.0836], ["Ge", 0.1083, 0.3753, 0.0426], ["Ge", 0.3876, 0.131, 0.0445], ["Ge", 0.1252, 0.8834, 0.0403], ["Ge", 0.3798, 0.6366, 0.0432], ["Ge", 0.6315, 0.3996, 0.0419], ["Ge", 0.8758, 0.129, 0.04], ["Ge", 0.6339, 0.8896, 0.0444], ["Ge", 0.8883, 0.6345, 0.0397], ["Ge", 0.9593, 0.2764, 0.993], ["Ge", 0.278, 0.9956, 0.0017], ["Ge", 0.9898, 0.7781, 0.9936], ["Ge", 0.2611, 0.4881, 0.0086], ["Ge", 0.48, 0.2917, 0.005], ["Ge", 0.7731, 0.9867, 0.9964], ["Ge", 0.4903, 0.7891, 0.0024], ["Ge", 0.7819, 0.4946, 0.9937], ["O", 0.7653, 0.0048, 0.5091], ["Mg", 0.5522, 0.6022, 0.9246], ["O", 0.5656, 0.7032, 0.8744], ["B", 0.6675, 0.7624, 0.8615], ["N", 0.0176, 0.5443, 0.5778], ["O", 0.3864, 0.5836, 0.9391], ["Mg", 0.9892, 0.9939, 0.6119], ["O", 0.0508, 0.1578, 0.6354], ["Mg", 0.6522, 0.867, 0.4979], ["Mg", 0.7151, 0.0144, 0.6234], ["Mg", 0.6977, 0.2178, 0.66], ["N", 0.9775, 0.4114, 0.7456], ["Mg", 0.8064, 0.4321, 0.6308], ["N", 0.1644, 0.6163, 0.4554], ["O", 0.9973, 0.2541, 0.5244], ["O", 0.2606, 0.9905, 0.54], ["Mg", 0.5826, 0.1383, 0.9233], ["O", 0.5228, 0.4519, 0.892], ["Mg", 0.6437, 0.0667, 0.7236], ["O", 0.759, 0.4657, 0.5342], ["O", 0.0512, 0.7325, 0.8467], ["B", 0.0647, 0.5254, 0.615], ["B", 0.5151, 0.3915, 0.4739], ["O", 0.4655, 0.8444, 0.6144], ["N", 0.1208, 0.5042, 0.6487], ["Mg", 0.2988, 0.5261, 0.4844], ["Mg", 0.0782, 0.5876, 0.5195], ["Mg", 0.3088, 0.5745, 0.5736], ["Mg", 0.7477, 0.9935, 0.8966], ["O", 0.4197, 0.3654, 0.7648], ["Mg", 0.5355, 0.2973, 0.8654], ["Mg", 0.3864, 0.9375, 0.5032], ["Mg", 0.632, 0.341, 0.5466], ["O", 0.3907, 0.5378, 0.6239], ["Mg", 0.8687, 0.713, 0.7349], ["O", 0.0094, 0.2964, 0.8577], ["B", 0.8187, 0.5645, 0.9132], ["O", 0.2293, 0.1462, 0.7761], ["Mg", 0.7044, 0.6203, 0.7868], ["N", 0.0229, 0.04, 0.8279], ["Mg", 0.277, 0.9818, 0.7606], ["O", 0.3822, 0.8321, 0.7434], ["B", 0.3085, 0.2096, 0.892], ["O", 0.801, 0.2545, 0.4667], ["Mg", 0.698, 0.6012, 0.5012], ["Mg", 0.588, 0.3509, 0.782], ["O", 0.6451, 0.1359, 0.4253], ["O", 0.9857, 0.9885, 0.5523], ["B", 0.9326, 0.4967, 0.7683], ["Mg", 0.8656, 0.2639, 0.7533], ["Mg", 0.9195, 0.1055, 0.5136], ["O", 0.3496, 0.8777, 0.8942], ["O", 0.2872, 0.7442, 0.6859], ["Mg", 0.9195, 0.1199, 0.6906], ["O", 0.4747, 0.3648, 0.5649], ["Mg", 0.8812, 0.3669, 0.503], ["O", 0.9276, 0.3186, 0.6116], ["O", 0.6893, 0.7306, 0.4616], ["O", 0.523, 0.221, 0.8147], ["O", 0.4537, 0.0864, 0.7317], ["O", 0.0393, 0.6797, 0.7244], ["N", 0.7088, 0.2501, 0.8835], ["Mg", 0.1977, 0.6235, 0.8574], ["Mg", 0.7764, 0.9099, 0.7971], ["Mg", 0.328, 0.7815, 0.798], ["Mg", 0.4899, 0.5668, 0.8432], ["O", 0.704, 0.8492, 0.6331], ["N", 0.8569, 0.8602, 0.9783], ["N", 0.8448, 0.3634, 0.9693], ["O", 0.6505, 0.3709, 0.6408], ["O", 0.8984, 0.6547, 0.915], ["Mg", 0.9404, 0.5972, 0.8494], ["O", 0.7578, 0.736, 0.5416], ["O", 0.167, 0.8648, 0.7869], ["Mg", 0.0926, 0.5172, 0.7102], ["O", 0.8805, 0.8723, 0.4457], ["B", 0.3717, 0.4146, 0.7296], ["Mg", 0.6534, 0.1576, 0.4843], ["Mg", 0.2242, 0.1926, 0.6252], ["N", 0.8889, 0.5901, 0.7887], ["Mg", 0.7531, 0.3881, 0.8409], ["O", 0.3572, 0.2808, 0.6492], ["O", 0.6591, 0.0232, 0.7804], ["O", 0.5687, 0.9985, 0.8881], ["Mg", 0.5131, 0.8508, 0.91], ["Mg", 0.4017, 0.4049, 0.9311], ["Mg", 0.1136, 0.7852, 0.6848], ["O", 0.2332, 0.1275, 0.8758], ["O", 0.0415, 0.7564, 0.5312], ["O", 0.7495, 0.2903, 0.7932], ["B", 0.4527, 0.7172, 0.5235], ["O", 0.3866, 0.8933, 0.981], ["O", 0.168, 0.9598, 0.7064], ["O", 0.6982, 0.765, 0.8218], ["Mg", 0.0864, 0.7377, 0.5907], ["N", 0.5, 0.727, 0.6926], ["N", 0.2189, 0.7056, 0.9138], ["Mg", 0.4257, 0.1342, 0.6741], ["Mg", 0.6106, 0.8208, 0.5827], ["O", 0.0449, 0.0266, 0.476], ["O", 0.7679, 0.1854, 0.7116], ["N", 0.7243, 0.5563, 0.9444], ["Mg", 0.5768, 0.5633, 0.6898], ["N", 0.3407, 0.3607, 0.9883], ["Mg", 0.8406, 0.7538, 0.6396], ["O", 0.5308, 0.9992, 0.4736], ["Mg", 0.292, 0.4463, 0.6644], ["O", 0.0351, 0.2266, 0.9485], ["Mg", 0.1301, 0.8991, 0.515], ["B", 0.2465, 0.8276, 0.9048], ["Mg", 0.3792, 0.7069, 0.6369], ["Mg", 0.206, 0.2578, 0.9607], ["Mg", 0.9009, 0.2433, 0.9015], ["O", 0.9671, 0.5017, 0.4797], ["O", 0.1952, 0.5595, 0.9658], ["Mg", 0.1116, 0.8967, 0.8419], ["O", 0.8099, 0.0218, 0.8417], ["N", 0.4038, 0.4059, 0.45], ["Mg", 0.0251, 0.0006, 0.7688], ["O", 0.7976, 0.596, 0.6248], ["B", 0.6103, 0.7587, 0.7152], ["O", 0.2699, 0.3116, 0.9089], ["Mg", 0.4813, 0.3844, 0.6224], ["O", 0.6234, 0.8807, 0.7198], ["O", 0.6574, 0.9874, 0.5695], ["Mg", 0.7555, 0.749, 0.9448], ["O", 0.9997, 0.1541, 0.7401], ["B", 0.9266, 0.0444, 0.8535], ["Mg", 0.0606, 0.349, 0.5694], ["O", 0.5779, 0.4997, 0.4683], ["O", 0.5467, 0.2837, 0.9559], ["Mg", 0.6857, 0.1449, 0.8223], ["O", 0.2222, 0.0827, 0.9624], ["N", 0.693, 0.6683, 0.7259], ["Mg", 0.8941, 0.8477, 0.5341], ["N", 0.004, 0.8276, 0.6358], ["N", 0.8455, 0.1228, 0.6328], ["Mg", 0.1599, 0.147, 0.5264], ["B", 0.3865, 0.7659, 0.7087], ["Mg", 0.1296, 0.2817, 0.7519], ["Mg", 0.3188, 0.9091, 0.5926], ["O", 0.7065, 0.1779, 0.5418], ["O", 0.7052, 0.0457, 0.9535], ["O", 0.141, 0.8967, 0.9015], ["O", 0.557, 0.2981, 0.4918], ["O", 0.9128, 0.8606, 0.7643], ["B", 0.2714, 0.6194, 0.9396], ["O", 0.2021, 0.248, 0.5718], ["O", 0.7297, 0.8181, 0.8914], ["O", 0.2224, 0.4769, 0.533], ["B", 0.2262, 0.9928, 0.6751], ["N", 0.2882, 0.0284, 0.644], ["Mg", 0.6845, 0.3711, 0.9279], ["O", 0.5912, 0.0755, 0.6611], ["B", 0.9387, 0.2044, 0.6249], ["O", 0.4267, 0.1844, 0.891], ["O", 0.4496, 0.4547, 0.701], ["N", 0.245, 0.4237, 0.7274], ["O", 0.0801, 0.4974, 0.8563], ["O", 0.6216, 0.4924, 0.8128], ["B", 0.7097, 0.058, 0.5432], ["O", 0.8183, 0.4987, 0.8792], ["O", 0.3903, 0.9516, 0.8088], ["Mg", 0.0428, 0.7473, 0.9111], ["Mg", 0.4118, 0.0224, 0.8617], ["Mg", 0.5548, 0.8889, 0.6621], ["Mg", 0.1372, 0.1751, 0.8286], ["O", 0.2584, 0.7375, 0.5901], ["Mg", 0.0417, 0.7439, 0.7826], ["Mg", 0.8381, 0.5929, 0.5689], ["O", 0.2718, 0.2353, 0.4887], ["O", 0.5698, 0.7556, 0.9571], ["N", 0.3319, 0.6131, 0.8187], ["Mg", 0.1051, 0.0642, 0.9162], ["O", 0.4045, 0.6166, 0.5197], ["N", 0.5065, 0.8168, 0.5281], ["Mg", 0.5117, 0.9432, 0.7673], ["Mg", 0.2783, 0.466, 0.7902], ["O", 0.2683, 0.8434, 0.4728], ["Mg", 0.3239, 0.3269, 0.5421], ["B", 0.0817, 0.3833, 0.8439], ["O", 0.1619, 0.3496, 0.8135], ["Mg", 0.3977, 0.1896, 0.7761], ["O", 0.9333, 0.067, 0.8956]]}, "structure_after_r2scan": {"lattice_angstrom": [[11.361, 0.0, 0.0], [0.0, 11.361, 0.0], [0.0, 0.0, 33.292]], "sites_fractional": [["Ge", 0.9879, 0.9754, 0.4282], ["Ge", 0.2889, 0.2725, 0.4348], ["Ge", 0.0298, 0.5144, 0.4332], ["Ge", 0.2167, 0.7352, 0.4305], ["Ge", 0.5232, 0.0164, 0.4191], ["Ge", 0.7418, 0.2377, 0.4166], ["Ge", 0.4955, 0.4969, 0.4161], ["Ge", 0.7732, 0.7673, 0.4241], ["Ge", 0.1347, 0.3721, 0.3905], ["Ge", 0.3719, 0.1286, 0.3855], ["Ge", 0.1204, 0.8684, 0.3836], ["Ge", 0.3739, 0.6485, 0.3858], ["Ge", 0.628, 0.3774, 0.3769], ["Ge", 0.8887, 0.1215, 0.3831], ["Ge", 0.6365, 0.8748, 0.3807], ["Ge", 0.887, 0.6193, 0.3875], ["Ge", 0.0102, 0.2542, 0.3426], ["Ge", 0.248, 0.9995, 0.3426], ["Ge", 0.9969, 0.7471, 0.3406], ["Ge", 0.2534, 0.5026, 0.3443], ["Ge", 0.497, 0.2467, 0.3396], ["Ge", 0.7569, 0.0046, 0.3398], ["Ge", 0.5044, 0.7543, 0.3402], ["Ge", 0.7581, 0.5067, 0.3405], ["Ge", 0.125, 0.125, 0.2986], ["Ge", 0.375, 0.375, 0.2986], ["Ge", 0.125, 0.625, 0.2986], ["Ge", 0.375, 0.875, 0.2986], ["Ge", 0.625, 0.125, 0.2986], ["Ge", 0.875, 0.375, 0.2986], ["Ge", 0.625, 0.625, 0.2986], ["Ge", 0.875, 0.875, 0.2986], ["Ge", 0.0, 0.0, 0.2559], ["Ge", 0.25, 0.25, 0.2559], ["Ge", 0.0, 0.5, 0.2559], ["Ge", 0.25, 0.75, 0.2559], ["Ge", 0.5, 0.0, 0.2559], ["Ge", 0.75, 0.25, 0.2559], ["Ge", 0.5, 0.5, 0.2559], ["Ge", 0.75, 0.75, 0.2559], ["Ge", 0.125, 0.375, 0.2133], ["Ge", 0.375, 0.125, 0.2133], ["Ge", 0.125, 0.875, 0.2133], ["Ge", 0.375, 0.625, 0.2133], ["Ge", 0.625, 0.375, 0.2133], ["Ge", 0.875, 0.125, 0.2133], ["Ge", 0.625, 0.875, 0.2133], ["Ge", 0.875, 0.625, 0.2133], ["Ge", 0.0, 0.25, 0.1706], ["Ge", 0.25, 0.0, 0.1706], ["Ge", 0.0, 0.75, 0.1706], ["Ge", 0.25, 0.5, 0.1706], ["Ge", 0.5, 0.25, 0.1706], ["Ge", 0.75, 0.0, 0.1706], ["Ge", 0.5, 0.75, 0.1706], ["Ge", 0.75, 0.5, 0.1706], ["Ge", 0.125, 0.125, 0.128], ["Ge", 0.375, 0.375, 0.128], ["Ge", 0.125, 0.625, 0.128], ["Ge", 0.375, 0.875, 0.128], ["Ge", 0.625, 0.125, 0.128], ["Ge", 0.875, 0.375, 0.128], ["Ge", 0.625, 0.625, 0.128], ["Ge", 0.875, 0.875, 0.128], ["Ge", 0.9967, 0.0049, 0.0842], ["Ge", 0.2443, 0.2486, 0.0847], ["Ge", 0.9961, 0.4995, 0.0862], ["Ge", 0.246, 0.7514, 0.0848], ["Ge", 0.5007, 0.0017, 0.087], ["Ge", 0.7448, 0.2514, 0.0834], ["Ge", 0.4986, 0.507, 0.0862], ["Ge", 0.7477, 0.7486, 0.0844], ["Ge", 0.1038, 0.3654, 0.0434], ["Ge", 0.3782, 0.124, 0.0444], ["Ge", 0.1236, 0.8793, 0.0413], ["Ge", 0.3717, 0.6268, 0.0427], ["Ge", 0.6177, 0.3844, 0.0424], ["Ge", 0.8664, 0.1214, 0.0394], ["Ge", 0.625, 0.8817, 0.0439], ["Ge", 0.8652, 0.6084, 0.0414], ["Ge", 0.9475, 0.2653, 0.9922], ["Ge", 0.2698, 0.9894, 0.0006], ["Ge", 0.9556, 0.7766, 0.01], ["Ge", 0.2506, 0.478, 0.0093], ["Ge", 0.4655, 0.2814, 0.0038], ["Ge", 0.7594, 0.9795, 0.9956], ["Ge", 0.4781, 0.7805, 0.0034], ["Ge", 0.7582, 0.4726, 0.9932], ["O", 0.732, 0.0167, 0.5059], ["Mg", 0.5263, 0.5902, 0.9251], ["O", 0.538, 0.689, 0.875], ["B", 0.6444, 0.7402, 0.8625], ["N", 0.002, 0.4794, 0.5761], ["O", 0.3581, 0.5755, 0.938], ["Mg", 0.9817, 0.9564, 0.6091], ["O", 0.0405, 0.1273, 0.6183], ["Mg", 0.6309, 0.8716, 0.4958], ["Mg", 0.7084, 0.9668, 0.6246], ["Mg", 0.68, 0.1736, 0.6541], ["N", 0.9445, 0.3866, 0.7419], ["Mg", 0.7823, 0.3913, 0.6383], ["N", 0.1556, 0.6004, 0.4515], ["O", 0.9689, 0.2123, 0.5261], ["O", 0.2433, 0.9588, 0.5404], ["Mg", 0.566, 0.1283, 0.9207], ["O", 0.4994, 0.4383, 0.8935], ["Mg", 0.6099, 0.0388, 0.7228], ["O", 0.7406, 0.4359, 0.5355], ["O", 0.018, 0.7147, 0.8467], ["B", 0.0529, 0.4749, 0.6131], ["B", 0.5053, 0.3833, 0.4742], ["O", 0.4587, 0.8049, 0.6139], ["N", 0.111, 0.4731, 0.6475], ["Mg", 0.2965, 0.5273, 0.4818], ["Mg", 0.0739, 0.5423, 0.5221], ["Mg", 0.3385, 0.5271, 0.5731], ["Mg", 0.7219, 0.9719, 0.8948], ["O", 0.3742, 0.3386, 0.7737], ["Mg", 0.5171, 0.2892, 0.8608], ["Mg", 0.3652, 0.9176, 0.501], ["Mg", 0.6064, 0.3288, 0.5556], ["O", 0.3987, 0.5064, 0.6361], ["Mg", 0.8306, 0.6846, 0.7342], ["O", 0.9344, 0.3004, 0.8545], ["B", 0.7931, 0.5506, 0.9148], ["O", 0.2011, 0.1203, 0.7726], ["Mg", 0.6741, 0.5877, 0.7878], ["N", 0.0004, 0.0229, 0.8289], ["Mg", 0.2461, 0.9562, 0.7562], ["O", 0.3473, 0.8072, 0.7438], ["B", 0.2879, 0.1983, 0.8908], ["O", 0.7769, 0.2583, 0.4669], ["Mg", 0.6902, 0.5825, 0.5045], ["Mg", 0.5554, 0.3302, 0.7806], ["O", 0.6241, 0.1349, 0.4293], ["O", 0.963, 0.94, 0.55], ["B", 0.9022, 0.4719, 0.7652], ["Mg", 0.8318, 0.2425, 0.7499], ["Mg", 0.9051, 0.0581, 0.5134], ["O", 0.3201, 0.861, 0.8955], ["O", 0.2562, 0.7185, 0.6853], ["Mg", 0.8746, 0.0684, 0.6964], ["O", 0.4396, 0.374, 0.5668], ["Mg", 0.8706, 0.3442, 0.5055], ["O", 0.8949, 0.275, 0.6207], ["O", 0.6952, 0.7272, 0.468], ["O", 0.4985, 0.1921, 0.8137], ["O", 0.4258, 0.0569, 0.7301], ["O", 0.0038, 0.6555, 0.7212], ["N", 0.6832, 0.2337, 0.8834], ["Mg", 0.1632, 0.6033, 0.8592], ["Mg", 0.7457, 0.8832, 0.7966], ["Mg", 0.2935, 0.7593, 0.798], ["Mg", 0.4586, 0.5508, 0.8433], ["O", 0.6919, 0.8055, 0.6357], ["N", 0.8449, 0.8454, 0.9802], ["N", 0.8353, 0.3526, 0.9684], ["O", 0.6295, 0.3189, 0.6292], ["O", 0.8763, 0.6365, 0.9211], ["Mg", 0.9078, 0.5793, 0.8469], ["O", 0.7492, 0.6889, 0.551], ["O", 0.1323, 0.8442, 0.7849], ["Mg", 0.0654, 0.4916, 0.7075], ["O", 0.875, 0.8738, 0.4444], ["B", 0.3385, 0.3796, 0.7359], ["Mg", 0.6399, 0.1634, 0.4884], ["Mg", 0.2181, 0.1508, 0.6158], ["N", 0.861, 0.5637, 0.7872], ["Mg", 0.7594, 0.3521, 0.841], ["O", 0.3363, 0.2423, 0.6473], ["O", 0.6288, 0.9958, 0.7799], ["O", 0.5431, 0.9808, 0.889], ["Mg", 0.4837, 0.8347, 0.9106], ["Mg", 0.3719, 0.3962, 0.9288], ["Mg", 0.0848, 0.7568, 0.6817], ["O", 0.214, 0.1136, 0.8748], ["O", 0.0424, 0.7102, 0.535], ["O", 0.72, 0.2691, 0.7913], ["B", 0.4524, 0.7045, 0.5219], ["O", 0.376, 0.8846, 0.9814], ["O", 0.1402, 0.9343, 0.7007], ["O", 0.6778, 0.7366, 0.8231], ["Mg", 0.0941, 0.6829, 0.5925], ["N", 0.4663, 0.7002, 0.6948], ["N", 0.1829, 0.6932, 0.9159], ["Mg", 0.4052, 0.0952, 0.6715], ["Mg", 0.6066, 0.7841, 0.5824], ["O", 0.0439, 0.0124, 0.4763], ["O", 0.7322, 0.1585, 0.7096], ["N", 0.6975, 0.5392, 0.946], ["Mg", 0.5184, 0.5324, 0.6886], ["N", 0.3265, 0.3506, 0.9869], ["Mg", 0.8296, 0.7105, 0.6389], ["O", 0.5028, 0.9792, 0.4702], ["Mg", 0.2727, 0.4064, 0.6678], ["O", 0.018, 0.2082, 0.9479], ["Mg", 0.1116, 0.8642, 0.5167], ["B", 0.2154, 0.8138, 0.9054], ["Mg", 0.362, 0.676, 0.6389], ["Mg", 0.1884, 0.244, 0.9605], ["Mg", 0.8649, 0.2226, 0.9038], ["O", 0.9645, 0.4717, 0.4794], ["O", 0.173, 0.5511, 0.9693], ["Mg", 0.0849, 0.8759, 0.8406], ["O", 0.786, 0.0004, 0.8402], ["N", 0.3975, 0.3967, 0.4485], ["Mg", 0.9944, 0.9765, 0.7703], ["O", 0.7913, 0.5508, 0.6298], ["B", 0.5777, 0.7252, 0.7175], ["O", 0.244, 0.2985, 0.9081], ["Mg", 0.4595, 0.3461, 0.624], ["O", 0.5965, 0.8478, 0.7215], ["O", 0.6674, 0.9501, 0.5688], ["Mg", 0.7351, 0.7328, 0.9469], ["O", 0.9646, 0.1253, 0.7404], ["B", 0.9011, 0.0273, 0.8532], ["Mg", 0.0304, 0.2821, 0.576], ["O", 0.5772, 0.4836, 0.4659], ["O", 0.5359, 0.2656, 0.9569], ["Mg", 0.6588, 0.1215, 0.8193], ["O", 0.208, 0.0697, 0.9612], ["N", 0.656, 0.6322, 0.7277], ["Mg", 0.8942, 0.7848, 0.5502], ["N", 0.9896, 0.785, 0.6284], ["N", 0.8421, 0.0678, 0.6374], ["Mg", 0.1438, 0.1254, 0.5182], ["B", 0.3531, 0.7412, 0.709], ["Mg", 0.0946, 0.2556, 0.7501], ["Mg", 0.3152, 0.8665, 0.5889], ["O", 0.6535, 0.1576, 0.55], ["O", 0.6913, 0.0287, 0.9519], ["O", 0.1107, 0.8833, 0.9008], ["O", 0.5318, 0.2944, 0.4976], ["O", 0.8805, 0.8379, 0.7626], ["B", 0.2427, 0.6097, 0.9409], ["O", 0.1932, 0.2215, 0.5644], ["O", 0.7095, 0.7956, 0.8922], ["O", 0.2294, 0.4657, 0.529], ["B", 0.2052, 0.9602, 0.67], ["N", 0.2739, 0.9896, 0.6399], ["Mg", 0.6506, 0.3659, 0.923], ["O", 0.5733, 0.034, 0.6593], ["B", 0.923, 0.1587, 0.6262], ["O", 0.4062, 0.1774, 0.8898], ["O", 0.4296, 0.4003, 0.7092], ["N", 0.214, 0.397, 0.7293], ["O", 0.0476, 0.478, 0.8546], ["O", 0.5836, 0.4657, 0.8144], ["B", 0.684, 0.0436, 0.5447], ["O", 0.783, 0.495, 0.8789], ["O", 0.3582, 0.9313, 0.8086], ["Mg", 0.0082, 0.7368, 0.9079], ["Mg", 0.3878, 0.0078, 0.8609], ["Mg", 0.5403, 0.8501, 0.6623], ["Mg", 0.125, 0.1451, 0.8249], ["O", 0.2635, 0.6885, 0.5893], ["Mg", 0.0103, 0.7206, 0.7789], ["Mg", 0.8252, 0.5391, 0.5735], ["O", 0.2572, 0.2176, 0.4827], ["O", 0.5522, 0.7436, 0.9577], ["N", 0.295, 0.5915, 0.8204], ["Mg", 0.0818, 0.0519, 0.9144], ["O", 0.4203, 0.5978, 0.517], ["N", 0.4936, 0.8095, 0.5285], ["Mg", 0.4811, 0.9137, 0.7671], ["Mg", 0.2354, 0.4396, 0.7935], ["O", 0.2502, 0.821, 0.4726], ["Mg", 0.3068, 0.3108, 0.5352], ["B", 0.0309, 0.3645, 0.8423], ["O", 0.1127, 0.3172, 0.815], ["Mg", 0.3713, 0.1589, 0.7758], ["O", 0.9058, 0.0511, 0.8953]]}, "definitions": "The barrier for holes is the channel's valence edge less the insulator's, and that for electrons is the insulator's conduction edge less the channel's. By our own rule, the glass's valence edge passes over one filled level for every 20 anions, which in oxides usually puts it 0.2 to 0.7 eV under the highest, and with nitrogen can put it further. Its conduction edge passes over up to as many empty levels that are spread over fewer than ten atoms.", "notes_on_the_results": {"why_null": "Most of this design's stacks have no gap, so charge can cross their interfaces and pin the line-up. The mean barriers are left null, as are those of each stack with no gap."}, "run_times": ["r²SCAN and HSE06 on the channel's crystal in our DFT code (8 atoms): 44 s on 16 vCPUs (Intel Xeon).", "melt, quench and vibrations of the glass with PET-MAD, 6 runs (140 atoms): 2,367 to 2,577 s each on 4 vCPUs (AMD EPYC).", "r²SCAN relaxation of the glass in our DFT code, 6 runs (140 atoms): 240 to 1,076 s each on 16 vCPUs (Intel Xeon).", "levels of the glass in our DFT code, once with HSE06 and twice with dielectric-dependent PBE0, 6 runs (140 atoms): 317 to 1,332 s each on 16 vCPUs (AMD EPYC, Intel Xeon).", "melt and quench of the insulator on the channel with PET-MAD, 10 runs (272 atoms): 751 to 1,370 s each on 16 vCPUs (AMD EPYC, Intel Xeon).", "r²SCAN relaxation of the stack in our DFT code, 10 runs (272 atoms): 506 to 1,845 s each on 16 vCPUs (AMD EPYC, Intel Xeon)."]}